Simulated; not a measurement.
{"formula": "KTaO3", "space_group": "Pm-3m", "property": "an insulator's gap by self-consistent GW, the same whatever the starting functional", "method": {"name": "QSGW, starting from the crystal as relaxed in r²SCAN", "program": "VASP 6.6.1; our DFT code", "as_run": ["QSGW, by VASP on top of our DFT code's G₀W₀, on the structure that r²SCAN relaxed in our DFT code, without spin–orbit coupling or phonons. Starting from HSE06, the levels and orbitals are iterated in both G and the screening."], "by_quantity": ["band gap, least direct gap: QSGW"], "in_general": "Quasiparticle self-consistent GW iterates the levels and orbitals until they reproduce themselves, so it doesn't depend on the starting functional. Its screening lacks the attraction between electrons and holes and is too weak, so its gaps were 0.55 eV wider than measured ones on average over 154 crystals (Großmann and colleagues, 2025). Spin–orbit coupling and phonons, which both narrow gaps, are left out. Our DFT code calculates the first step and VASP the further cycles. Our own scripts extrapolate the first step in plane waves and k-points, add the cycles' change, corrected for their coarse mesh, and interpolate onto denser bands."}, "notes": ["QSGW, by VASP on top of our DFT code's G₀W₀, on the structure that r²SCAN relaxed in our DFT code, without spin–orbit coupling or phonons. Starting from HSE06, the levels and orbitals are iterated in both G and the screening.", "Spin–orbit coupling on Ta can narrow the gap by tenths of an eV or more where its p or d states form a band edge, above all a degenerate one."], "values": {"band_gap_by_QSGW_in_eV": 5.05, "least_direct_gap_by_QSGW_in_eV": 5.79}, "structure": {"cell": {"a": 3.99}, "sites": [["K", "1a", 0, 0, 0], ["Ta", "1b", 0.5, 0.5, 0.5], ["O", "3c", 0, 0.5, 0.5]], "relaxed_in": "r²SCAN", "starting_structure": "a measured one from the Crystallography Open Database"}, "notes_on_the_results": {"notes": ["Band gap by QSGW: 5.05 eV, indirect, from R to Γ. The least direct gap is 5.79 eV, at Γ.", "Between the two edge states HSE06 gives a gap of 3.58 eV, one step of GW from it gives 4.26 and QSGW gives 5.05."], "on_the_method": {"caveats": ["The numerical error is about ±0.11 eV, its largest part from the first step's extrapolations."], "uncertainty_of_the_calculation": {"band gap": "0.11 eV"}}}, "run_times": {"this_calculation": ["Our DFT code, G₀W₀@HSE06 quasiparticle energies with their ground state, 2 runs (5 atoms, 164 bands, 100 eV screening cutoff): 72 s (32 k-points) and 5.8 min (128 k-points) on 4 vCPUs (Intel Xeon).", "Our DFT code, G₀W₀@r²SCAN quasiparticle energies with their ground state, 4 runs (5 atoms, 2×2×2 k-mesh): from 3 s (164 bands, 100 eV screening cutoff) to 3.4 min (1,181 bands, 400 eV screening cutoff) on 4 vCPUs (AMD EPYC), summing to 4.4 min.", "Our DFT code, r²SCAN single point with band energies (5 atoms, 128 k-points, bands at 8 k-points): 1 s on 4 vCPUs (AMD EPYC)."]}}